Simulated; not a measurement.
{"formula": "LuNiGa4", "space_group": "Cmcm", "property": "surface energy and work function", "of": {"face": "(0 1 0)", "termination": "half a plane of Ga, with Ga at 1.02 Å beneath it as cut"}, "method": {"name": "r²SCAN on a slab", "program": "dft", "known_error": "In our r²SCAN tests, work functions were 0.2 eV too low on average and up to 0.7 (37 faces of 16 crystals), and five elements' mean surface energies within 21% of measurement; compounds' are untested."}, "notes": ["The surface stress is rough: in our test on one face of a metal, it went from 0.8 to 1.9 N/m with the mesh and the thickness.", "The cut leaves half of one plane on each side, and a face that ends in a whole plane can have very different values.", "The cut breaks 22.8 Ga–Ga (2.77 to 2.78 Å) and 22.8 Lu–Ga (2.84 to 3.16 Å) bonds per nm², for the two new faces together.", "The slab is bare and stoichiometric. A learned potential (PET-OMat) chose its cut and starting positions, from which r²SCAN relaxed it. A reconstruction may have been missed, and no other thickness was tried."], "structure": {"cell": {"a": 4.008, "b": 14.889, "c": 6.552}, "sites": [["Lu", "4c", 0, 0.378, 0.25], ["Ni", "4c", 0, 0.7249, 0.25], ["Ga", "4a", 0, 0, 0], ["Ga", "4c", 0, 0.5687, 0.25], ["Ga", "8f", 0, 0.1843, 0.0513]], "relaxed_in": "r²SCAN", "starting_structure": "a calculated one from the Materials Project", "slab": {"atoms": 48, "thickness_A": 14.9, "surface_cell": {"a": 6.55, "b": 8.02, "gamma": 90.0}}}, "values": {"surface_energy_J_per_m2": 1.2, "work_function_eV": 4.38, "tensile_surface_stress_averaged_over_directions_N_per_m": 1.6, "outer_atoms_move_out_from_slab_middle_A": {"Ga": -0.16}}, "ground_state": {"method": "r²SCAN", "program": "dft", "energy_above_hull_meV_per_atom": 0, "magnetic_order": "none"}, "notes_on_the_results": {"notes": ["Another cut of this face gives 1.3 J/m², as the mean of its two sides."]}, "run_times": {"this_property": ["The learned potential PET-OMat, first guess at the structure, which DFT may not use (12 atoms): 8 s on 4 vCPUs (Intel Xeon).", "The learned potential PET-OMat, screening and relaxations of candidate slabs, 3 runs (at most 112 atoms): from 40 s (1 face) to 5.6 min (14 faces) on 16 vCPUs (AMD EPYC), summing to 7.5 min.", "r²SCAN relaxation in a fixed cell, 4 runs (cell with vacuum, 5 steps): from 40 s (24 atoms, 54 k-points) to 1.9 min (60 atoms, 20 k-points) on 16 vCPUs (AMD EPYC), summing to 4.7 min.", "r²SCAN single point, 8 runs: from 31 s (12 atoms, 1,134 k-points) to 3.5 min (60 atoms, 48 k-points, cell with vacuum) on 16 vCPUs (AMD EPYC), summing to 10 min.", "Together these used 6.0 vCPU-hours.", "These runs were for 4 cuts of its faces together."]}}